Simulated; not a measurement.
{"formula": "PoO2", "space_group": "Fm-3m", "property": "point defect", "of": {"defect": "Y on Po's site"}, "method": {"name": "r²SCAN supercell at one k-point, searched from several starting structures in PBEsol, corrected for its size, and set against HSE06's band edges", "program": "VASP 6.6.1, with our DFT code for the band edges and the permittivity, and pydefect 0.10.1 for the correction", "known_error": "Twenty-four acceptors' levels were 0.26 eV from measured ones on average, and mostly too deep; formation energies were 0.5 eV off for Schottky and Frenkel pairs, nearly all in halides, and a like calculation of neutral oxygen vacancies was 0.8 eV off."}, "notes": ["Charges from +3 to −1 were calculated, in a supercell of 60 atoms whose images lie 10.2 Å apart. There, at one mean-value k-point, away from Γ, VASP relaxed 14 defect structures with PBEsol, and then, with r²SCAN, the best at each charge that the defect held. A relaxation stops, often at its first step in the second functional, once it is predicted to gain under 4 meV more in the first or 8 meV in the second, and that gain is counted. One that runs out of steps may have up to 50 meV left. The size correction (after Kumagai and Oba) uses a static permittivity of over 200.", "The remaining notes are on the crystal's structure and ground state.", "A real form can lie above another if it is made at high pressure or temperature. DFT can also misrank two forms, as r²SCAN puts rutile above anatase, and hcp Co above bcc.", "Nearly all the compounds of Po from which the hull is built are copies of like elements' compounds, so a missing competing phase is likelier than usual.", "Without spin–orbit coupling, the gap in r²SCAN of a compound of Pb, Bi or Po can be far wider than the real one, as it is in PbTe and Bi₂Te₃.", "With spin–orbit coupling a gap in r²SCAN is usually too narrow, so it needn't be nearer the real one than the gap without."], "caution": "The crystal's structure or ground state is in some doubt; see the notes after the results.", "structure": {"cell": {"a": 5.453}, "sites": [["Po", "4a", 0, 0, 0], ["O", "8c", 0.25, 0.25, 0.25]], "relaxed_in": "r²SCAN", "starting_structure": "a measured one from the Crystallography Open Database"}, "values": {"host_band_gap_eV": 2.58, "stable_charges": [3, -1], "further_charges_may_be_stable": true, "transition_levels": [{"charges": "+3/-1", "above_valence_band_eV": 0.48, "below_conduction_band_eV": 2.1}], "formation_energy_with_fermi_level_at_valence_band_top_eV": {"+3": -0.36, "+2": 0.37, "+1": 0.94, "-1": 1.58}, "formation_energy_with_fermi_level_in_mid_gap_eV": 0.28, "growth_for_these_energies": {"favours_the_defect": "most", "chemical_potentials_from_elements_at_0_K_eV": {"Y": -8.75, "Po": -0.85}, "in_equilibrium_with": ["O₂ gas at 1000 K and 1 bar", "solid Y₂Po₆O₁₅ (structure by analogy)"]}}, "ground_state": {"method": "r²SCAN", "program": "our DFT code", "energy_above_hull_meV_per_atom": 73, "magnetic_order": "none"}, "notes_on_the_results": {"notes": ["Aligned by the mean electrostatic potential, HSE06's valence-band top lies 0.51 eV below r²SCAN's, and its conduction-band bottom 0.13 eV above r²SCAN's, whose gap is 1.94 eV with the supercell's settings. These values leave out spin–orbit coupling, which narrows the ground state's gap by 0.62 eV. Unless it is said below, a deep level stays put while those edges move, so its depth changes by that edge's shift.", "The level (+3/−1) is where those two charges cross, but the charge 0 may be stable between them, since the search for a trapped hole found only one that has at most a quarter of its orbital on any one atom, and whose depth this method can't give. Whatever that state's energy, the charges +1 and −1 cross 0.32 eV above the valence-band top and 2.27 eV below the conduction-band bottom, so the acceptor level is at least that deep. The charge of +3 may not be stable at all, since the state at a charge of 0 may lie lower.", "At a charge of −1, it has 8 O at 2.38 Å, where Po had 8 O at 2.36 Å. At a charge of +3, it has 8 O at 2.24 to 2.50 Å, where Po had 8 O at 2.36 Å, and 2 O atoms have moved 0.9 Å off their sites, and two O have formed a bond of 1.52 Å.", "At a charge of +1 it or the atoms near it can rearrange, but the best such structure that was found misses being stable by 0.34 eV where it comes nearest: it has 8 O at 2.26 to 2.39 Å, where Po had 8 O at 2.36 Å, and two O have formed a bond of 1.53 Å.", "These further numbers aren't settled. By r²SCAN's own states, at +3, +2, +1 and −1, (+3/−1) lies 0.48 eV above the valence-band top. At a charge of 0 the search for a trapped hole found one that is bound by 0.19 eV, but only 24% of it lies on its leading atom. The distortion that traps the hole costs 0.65 eV, so that its light would peak at 1.74 eV.", "O₂ is taken as no richer than at 1000 K and 1 bar, and all else is at 0 K. With the Fermi level less than 0.12 eV above the valence-band top, or less than 1.01 eV below the conduction-band bottom, its energy is below zero, so it would form until it had pushed the Fermi level back.", "This Y has no valence electron left to give once the defect's charge is −1, so at +3 the further holes are on the host's atoms. Only the nearest neighbours are listed, so longer bonds may be left out. Where Y has a partly filled d shell, its levels are less sure, since r²SCAN misplaces such a shell. In such a compound of Po, HSE06's gap may be too wide as well as too narrow, and the levels' depths err with it. The edges' error also passes into the formation energies of charged states, and of those with a shallow or localised carrier.", "The remaining notes are on the crystal's structure and ground state.", "Its volume ends 9% smaller than in the measured structure from which it began, which is beyond the usual error.", "The crystal lies 73 meV per atom above another structure of this formula, one built by analogy with a form of TeO₂, in space group Pbca."]}, "run_times": {"this_property": ["Our DFT code, r²SCAN single point (3 atoms, 6×6×6 k-mesh): 2 s on 4 vCPUs (AMD EPYC).", "Our DFT code, HSE06 single point with band energies (3 atoms, 6×6×6 k-mesh, bands at 2 k-points): 9 s on 16 vCPUs (AMD EPYC).", "Our DFT code, r²SCAN single point with band energies (3 atoms, 432 k-points, bands at 4 k-points): 2 s on 4 vCPUs (AMD EPYC).", "Our DFT code, r²SCAN DFPT Γ-point phonons, permittivity and Born charges with their ground state (3 atoms, 6×6×6 k-mesh, 6×6×6 k-mesh for the field's response in a reduced basis, 10×10×10 k-mesh for the sum of the electric susceptibility): 22 s on 4 vCPUs (Intel Xeon 6975P-C).", "Our DFT code, r²SCAN DFPT Γ-point phonons with their ground state (3 atoms, 1,024 k-points): 1.9 min on 4 vCPUs (AMD EPYC 7R43).", "pydefect, finite-size charge corrections, 20 runs: 1 to 3 s each on 4 vCPUs, summing to 46 s.", "Its runs, timed or not, include those on the perfect crystal, and any on an element, but not those behind its hull of competing phases."]}}